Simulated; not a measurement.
{"formula": "Na2TlLaF8", "space_group": "Pmmm", "property": "spin–orbit splittings at the band edges", "method": {"name": "r²SCAN with spin–orbit coupling", "program": "dft", "known_error": "In our tests on 11 semiconductors with no atom heavier than tellurium, r²SCAN's split-off energies were typically 5% under the measured ones (in Carrier and Wei, arXiv:cond-mat/0403409), while its gaps are usually too narrow, and its spin splittings have had only one test against measurement (Sakano et al., arXiv:1205.3005)."}, "notes": ["The bands, and so the gap, were made self-consistent with spin–orbit coupling, with no atom moved.", "The crystal has an inversion, which with time reversal keeps every level twofold, so no band's spins are split.", "Coordinates of k are in the reciprocal axes of the conventional cell.", "The remaining notes are on the crystal's structure and ground state.", "The gap of a halide in r²SCAN is typically 25 to 35% too narrow, by our tests."], "structure": {"cell": {"a": 3.9, "b": 5.514, "c": 7.784}, "sites": [["Na", "2q", 0, 0, 0.2343], ["Tl", "1f", 0.5, 0.5, 0], ["La", "1h", 0.5, 0.5, 0.5], ["F", "2m", 0, 0.2705, 0], ["F", "2n", 0, 0.2498, 0.5], ["F", "4v", 0.5, 0.2617, 0.2366]], "relaxed_in": "r²SCAN", "starting_structure": "a calculated one from the Alexandria database"}, "values": {"r²SCAN_gap_without_the_coupling_eV": 3.67, "r²SCAN_gap_with_the_coupling_eV": 3.68, "valence_top_at": "zone-boundary point k = (0.5, 0, 0.5)", "conduction_bottom_at": "Γ", "valence_spin_splitting_meV": 0, "valence_spin_splitting_coefficient_α_eV_Å": 0, "conduction_spin_splitting_meV": 0, "conduction_spin_splitting_coefficient_α_eV_Å": 0}, "ground_state": {"method": "r²SCAN", "program": "dft", "energy_above_hull_meV_per_atom": 27, "magnetic_order": "none"}, "notes_on_the_results": {"notes": ["Without the coupling, neither edge is a threefold level that lies clear of the other bands, so no split-off energy is given."]}, "run_times": {"this_property": ["r²SCAN+SOC single point with band energies (12 atoms, 48 k-points, with a search for the band edges over many further k-points): 12 s on 16 vCPUs (Intel Xeon)."]}}